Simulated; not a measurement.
{"material": "amorphous SiO₂/largely crystalline HfO₂ with an oxide layer of 75% Tc and 25% Na", "family": "dipole layers between amorphous silica and largely crystalline hafnia", "design": {"dopant": "Na", "codopant": "Tc", "share": 75}, "added_cations_1e14_per_cm2": {"Na": 1.81, "Tc": 5.44}, "method": "Learned potentials made this structure. NEP89 quenched the two films, and PET-MAD relaxed them, and then, with every mass set to 25 u, melted the middle of the stack at 5000 K, held it at 3200 K for 4.5 ps, cooled it to 1400 K in 9 ps and then to 100 K, and relaxed it. r²SCAN at 500 eV (PAW, Γ point, dipole correction) then relaxed it for up to 12 steps, towards 0.12 eV/Å. Atoms tagged 0 stayed where the potentials put them, and those tagged 2 moved as one body. The undoped stacks' and crystalline oxides' values were calculated beforehand in the DFT code, with the same PAW files. A threshold shift is the vacuum step of a blank, which is the same stack with a layer of HfO₂, less this stack's. In trials with Tc alone, no chain of bonds joined the silica to the hafnia in 8 of 11 cells. The shift of such a cell is that of two separate faces with the oxide between them, and not of a bonded gate stack.", "check_against_measurements": "This method missed its check: for six elements, differences between mean shifts were 0.32 V off, where 0.25 was allowed and predicting no change gives 0.44. That supports a large change's direction, and not its size. The other quantities are unchecked. No measured shift was compared for Na. No measured shift was compared for Tc.", "limits": "There is no silicon channel, gate metal or fixed charge, and the layer was put at the interface by hand. The potentials have no explicit long-range electrostatics. PET-MAD's energies favour large dipoles more than r²SCAN's do, so it probably exaggerates differences between layers. The slab's free faces can set its gap. The melt's height is fixed by an assumed volume for each oxide, which the added thickness mostly repeats.", "note": "This is one small glass. Its step scatters from glass to glass by 0.6 to 1.2 V, depending on the layer, so only the mean of many is a prediction. A state's shares are as the DFT code divides it among the atoms, and another division would give other shares.", "zero_of_the_shifts": "The blank only adds HfO₂ to HfO₂, which should shift nothing, yet its vacuum step lies 0.26 ± 0.05 V from that of the stack with no layer, for an unknown cause. So the zero of these shifts is unsure by about that much, and those from the blank were mostly more negative than the measured ones.", "r2SCAN": {"vacuum_step_hafnia_less_silica_eV": -0.343, "slab_gap_eV": 1.51, "highest_filled_state_shares": {"O": 0.95, "Si": 0.0, "Hf": 0.05, "Tc": 0.0, "Na": 0.0}, "lowest_empty_state_shares": {"O": 0.48, "Si": 0.0, "Hf": 0.03, "Tc": 0.49, "Na": 0.0}, "threshold_shift_V": -1.181, "largest_force_left_eV_per_angstrom": 1.824, "dopants": {"Na": {"effective_coordination_number": 4.0, "oxygen_bond_angstrom": 2.354, "share_of_its_oxygens_on_Si": 0.62, "share_of_its_oxygens_on_Hf": 0.0}, "Tc": {"effective_coordination_number": 3.92, "oxygen_bond_angstrom": 1.719, "share_of_its_oxygens_on_Si": 0.0, "share_of_its_oxygens_on_Hf": 0.46}}, "Si_O_Si_bridges": 47, "oxygens_on_one_Si": 2, "O_O_bonds": 0}, "structure_from_the_learned_potentials": {"cell_angstrom": [10.5, 10.5, 31.0], "elements": "O Si Si O O O Si O O O O Si O Si Si O Si Si O O O Si Si O O O O O O O O O Si O O O Si Si O O O Si O O O O Si O Si O Si O O O O Si O O Si Si O O Si Si O O Si O Si O O O Hf O O Hf O O Hf O O O Hf Hf Hf O O Hf O O Hf O O Hf O O O Hf O O O O O O Hf Hf O O O O O O O O O O O Hf Hf O O O O O O Hf Hf O O Hf O O Hf Hf Hf O O O O Hf O Hf Hf Hf O O Tc O O O O O Tc O Tc O O O Na O Na O Tc O O O O O O O Tc O Tc O", "tags": "110111100111101011111011101101111001010000000011000001100111110010010000122122112221122122111222111111122111211212221221112122122211222221111221111111111111111111111111111111", "positions_angstrom": [[1.422, 2.497, 9.537], [1.715, 7.981, 9.173], [0.545, 3.571, 8.676], [0.364, 2.495, 12.012], [0.074, 4.696, 9.805], [8.319, 3.179, 11.851], [4.638, 2.432, 11.356], [4.433, 6.752, 5.089], [5.133, 9.379, 5.585], [8.433, 9.625, 10.365], [4.853, 5.506, 9.325], [10.101, 6.174, 10.292], [8.774, 0.687, 12.458], [8.955, 9.348, 6.726], [5.268, 10.09, 11.822], [5.259, 4.156, 5.145], [10.474, 7.692, 12.853], [8.243, 9.72, 11.984], [1.932, 0.51, 11.49], [4.907, 2.014, 9.787], [7.336, 5.547, 12.236], [8.358, 6.497, 7.98], [2.393, 9.467, 11.639], [5.59, 3.614, 11.854], [7.231, 3.0, 18.477], [4.256, 7.725, 7.527], [8.687, 6.452, 9.563], [10.254, 6.329, 11.919], [6.817, 6.023, 7.903], [3.914, 9.28, 12.266], [9.052, 6.785, 20.222], [9.139, 8.595, 12.682], [5.758, 0.754, 9.206], [9.848, 2.943, 7.702], [9.446, 10.3, 7.94], [5.452, 10.015, 10.214], [4.066, 5.213, 5.523], [1.685, 2.083, 11.116], [5.896, 3.523, 7.556], [5.955, 1.586, 5.63], [10.474, 4.151, 5.413], [6.244, 3.152, 6.01], [1.408, 8.662, 7.763], [2.59, 8.597, 5.522], [10.284, 9.016, 5.8], [8.441, 7.936, 7.3], [7.066, 4.222, 11.453], [9.601, 1.438, 10.107], [6.064, 0.06, 6.244], [7.864, 3.404, 5.823], [1.165, 8.214, 6.23], [2.559, 4.74, 5.076], [1.379, 4.453, 7.579], [7.329, 1.112, 9.094], [5.079, 1.131, 12.233], [1.242, 4.994, 6.027], [0.971, 6.608, 6.059], [2.516, 6.582, 9.103], [9.357, 1.971, 11.631], [8.729, 0.338, 9.303], [6.661, 9.453, 12.421], [7.059, 4.172, 9.812], [9.262, 3.897, 6.488], [3.867, 6.323, 8.316], [2.523, 8.986, 10.106], [5.434, 0.229, 7.744], [4.122, 8.143, 5.928], [0.344, 7.536, 9.834], [6.134, 4.733, 8.617], [9.126, 5.378, 7.129], [7.634, 10.082, 6.087], [3.843, 5.244, 7.122], [2.531, 7.264, 18.519], [5.599, 7.721, 24.108], [5.597, 10.444, 23.914], [2.55, 9.974, 21.629], [9.098, 7.72, 24.106], [7.35, 5.234, 25.869], [4.753, 9.994, 18.272], [7.316, 6.458, 22.334], [9.101, 10.444, 23.914], [0.348, 2.794, 25.919], [9.098, 3.941, 25.496], [9.046, 5.444, 21.732], [0.005, 7.552, 16.362], [3.847, 5.235, 25.869], [9.096, 2.47, 24.106], [7.558, 8.259, 19.588], [3.847, 8.043, 25.921], [7.348, 2.793, 25.924], [9.265, 0.059, 21.786], [6.498, 2.103, 15.036], [9.274, 9.346, 20.128], [9.1, 9.19, 25.498], [0.349, 8.043, 25.92], [0.349, 10.485, 25.871], [3.787, 6.267, 22.172], [2.048, 5.268, 21.717], [4.216, 3.579, 15.6], [7.443, 1.006, 22.274], [0.035, 4.134, 21.4], [4.375, 10.296, 20.097], [0.318, 6.569, 22.194], [0.347, 5.235, 25.869], [2.099, 3.94, 25.495], [1.065, 2.447, 20.695], [4.966, 1.337, 17.295], [6.88, 9.029, 21.341], [7.348, 10.483, 25.871], [6.208, 5.884, 17.186], [8.555, 7.6, 17.319], [9.1, 5.194, 23.911], [7.611, 3.945, 21.078], [2.099, 10.443, 23.914], [5.599, 5.195, 23.913], [5.599, 2.47, 24.108], [0.146, 1.421, 22.243], [5.599, 3.941, 25.496], [7.348, 6.606, 24.395], [9.502, 3.119, 16.622], [1.293, 1.654, 15.867], [1.844, 0.724, 20.283], [2.099, 2.469, 24.106], [0.512, 9.302, 21.953], [3.848, 2.794, 25.922], [3.848, 1.354, 24.397], [5.512, 7.292, 21.739], [7.349, 8.042, 25.923], [2.097, 5.194, 23.913], [2.099, 9.19, 25.497], [3.831, 1.021, 22.339], [8.934, 1.611, 20.152], [0.347, 6.605, 24.395], [5.599, 9.191, 25.498], [0.347, 1.355, 24.396], [2.098, 7.721, 24.104], [3.848, 10.484, 25.872], [2.124, 7.3, 16.16], [5.932, 1.759, 20.354], [0.292, 7.938, 20.484], [0.645, 7.987, 18.249], [7.347, 1.355, 24.397], [3.848, 6.606, 24.395], [5.548, 0.108, 21.792], [2.603, 3.48, 21.218], [1.322, 8.549, 12.457], [4.93, 2.018, 15.65], [2.602, 10.3, 17.431], [8.331, 5.61, 15.446], [1.982, 4.843, 14.849], [4.323, 8.911, 22.129], [6.014, 7.02, 19.89], [7.436, 2.539, 20.068], [0.027, 0.699, 18.08], [7.344, 6.718, 16.284], [4.372, 6.242, 14.81], [10.48, 7.17, 14.371], [4.146, 8.174, 17.925], [9.201, 4.882, 13.43], [0.237, 9.51, 15.875], [5.906, 6.996, 13.016], [9.099, 4.616, 18.844], [3.037, 5.786, 15.749], [3.282, 5.402, 17.449], [4.028, 0.927, 14.729], [0.348, 5.54, 16.941], [6.624, 7.768, 15.168], [6.662, 9.543, 18.395], [0.946, 3.18, 18.664], [3.07, 2.818, 11.55], [10.263, 4.091, 17.755], [1.69, 6.029, 19.898], [1.061, 0.297, 16.826], [2.291, 8.445, 20.201]]}, "structure_after_r2SCAN": {"cell_angstrom": [10.5, 10.5, 31.0], "elements": "O Si Si O O O Si O O O O Si O Si Si O Si Si O O O Si Si O O O O O O O O O Si O O O Si Si O O O Si O O O O Si O Si O Si O O O O Si O O Si Si O O Si Si O O Si O Si O O O Hf O O Hf O O Hf O O O Hf Hf Hf O O Hf O O Hf O O Hf O O O Hf O O O O O O Hf Hf O O O O O O O O O O O Hf Hf O O O O O O Hf Hf O O Hf O O Hf Hf Hf O O O O Hf O Hf Hf Hf O O Tc O O O O O Tc O Tc O O O Na O Na O Tc O O O O O O O Tc O Tc O", "tags": "110111100111101011111011101101111001010000000011000001100111110010010000122122112221122122111222111111122111211212221221112122122211222221111221111111111111111111111111111111", "positions_angstrom": [[1.45, 2.519, 9.527], [1.719, 7.972, 9.168], [0.545, 3.571, 8.676], [0.402, 2.489, 12.002], [0.066, 4.687, 9.807], [8.322, 3.039, 11.774], [4.674, 2.428, 11.361], [4.433, 6.752, 5.089], [5.133, 9.379, 5.585], [8.471, 9.571, 10.375], [4.856, 5.503, 9.32], [10.103, 6.168, 10.302], [8.913, 0.592, 12.473], [8.955, 9.348, 6.726], [5.292, 10.066, 11.821], [5.259, 4.156, 5.145], [10.548, 7.681, 12.838], [8.3, 9.662, 11.995], [1.987, 0.538, 11.422], [4.921, 1.992, 9.789], [7.532, 5.459, 12.172], [8.358, 6.497, 7.98], [2.427, 9.494, 11.589], [5.654, 3.593, 11.843], [8.269, 2.78, 18.814], [4.256, 7.725, 7.527], [8.696, 6.457, 9.561], [10.329, 6.302, 11.928], [6.817, 6.023, 7.903], [3.917, 9.299, 12.262], [9.862, 6.633, 20.28], [9.113, 8.462, 12.695], [5.766, 0.727, 9.216], [9.848, 2.943, 7.702], [9.446, 10.3, 7.94], [5.473, 9.979, 10.213], [4.066, 5.213, 5.523], [1.733, 2.108, 11.099], [5.896, 3.523, 7.556], [5.955, 1.586, 5.63], [10.474, 4.151, 5.413], [6.244, 3.152, 6.01], [1.408, 8.662, 7.763], [2.59, 8.597, 5.522], [10.284, 9.016, 5.8], [8.441, 7.936, 7.3], [7.134, 4.161, 11.412], [9.667, 1.36, 10.101], [6.064, 0.06, 6.244], [7.864, 3.404, 5.823], [1.165, 8.214, 6.23], [2.559, 4.74, 5.076], [1.379, 4.453, 7.579], [7.345, 1.069, 9.133], [5.096, 1.111, 12.217], [1.242, 4.994, 6.027], [0.971, 6.608, 6.059], [2.509, 6.57, 9.088], [9.421, 1.89, 11.621], [8.747, 0.293, 9.319], [6.706, 9.465, 12.424], [7.078, 4.141, 9.774], [9.262, 3.897, 6.488], [3.867, 6.323, 8.316], [2.556, 8.984, 10.07], [5.434, 0.229, 7.744], [4.122, 8.143, 5.928], [0.35, 7.53, 9.834], [6.134, 4.733, 8.617], [9.126, 5.378, 7.129], [7.634, 10.082, 6.087], [3.843, 5.244, 7.122], [3.566, 7.265, 18.849], [6.353, 7.682, 24.215], [6.351, 10.405, 24.022], [3.21, 10.0, 21.838], [9.852, 7.681, 24.214], [8.104, 5.195, 25.976], [5.848, 9.895, 18.159], [8.09, 6.449, 22.416], [9.855, 10.404, 24.022], [1.102, 2.754, 26.026], [9.852, 3.902, 25.603], [9.819, 5.401, 21.891], [1.15, 7.472, 16.187], [4.601, 5.196, 25.977], [9.85, 2.431, 24.214], [8.319, 8.055, 19.841], [4.601, 8.004, 26.029], [8.102, 2.754, 26.032], [10.067, -0.065, 21.889], [7.552, 2.394, 14.783], [10.08, 9.18, 20.253], [9.854, 9.151, 25.605], [1.103, 8.003, 26.028], [1.103, 10.446, 25.979], [4.506, 6.222, 22.301], [2.774, 5.115, 21.86], [5.677, 3.727, 16.336], [8.231, 1.038, 22.27], [0.799, 4.059, 21.578], [5.51, 10.28, 19.971], [1.066, 6.516, 22.33], [1.101, 5.196, 25.977], [2.853, 3.901, 25.603], [1.7, 2.369, 20.687], [6.548, 1.099, 17.137], [7.682, 8.997, 21.504], [8.102, 10.444, 25.979], [7.238, 6.482, 17.581], [9.731, 7.536, 16.987], [9.854, 5.155, 24.019], [8.501, 3.868, 21.291], [2.853, 10.404, 24.022], [6.353, 5.156, 24.02], [6.353, 2.43, 24.216], [0.992, 1.287, 22.362], [6.353, 3.902, 25.604], [8.102, 6.566, 24.503], [10.168, 2.994, 16.458], [2.07, 1.738, 15.795], [2.631, 0.692, 20.393], [2.853, 2.43, 24.214], [1.261, 9.177, 22.121], [4.602, 2.754, 26.029], [4.602, 1.315, 24.505], [6.2, 7.266, 21.933], [8.103, 8.003, 26.03], [2.851, 5.155, 24.02], [2.853, 9.151, 25.604], [4.58, 0.982, 22.414], [9.875, 1.491, 20.396], [1.101, 6.566, 24.502], [6.353, 9.152, 25.605], [1.101, 1.315, 24.504], [2.852, 7.682, 24.212], [4.602, 10.445, 25.98], [3.043, 6.964, 15.434], [6.615, 1.936, 20.62], [1.116, 7.803, 20.619], [1.802, 7.724, 18.086], [8.101, 1.316, 24.505], [4.602, 6.566, 24.502], [6.292, 0.092, 21.821], [3.283, 3.392, 21.148], [1.292, 8.629, 12.351], [6.202, 2.2, 15.783], [3.787, 10.734, 17.364], [8.538, 5.615, 15.315], [3.437, 4.227, 15.061], [5.033, 8.934, 22.149], [6.569, 7.029, 20.071], [8.283, 2.375, 20.435], [1.093, 0.543, 18.034], [8.2, 6.958, 16.27], [5.569, 6.025, 15.04], [10.781, 7.256, 14.36], [4.839, 8.28, 17.772], [9.299, 4.627, 13.387], [1.674, 9.432, 15.804], [6.745, 7.126, 13.285], [9.597, 4.887, 18.321], [4.124, 5.589, 15.806], [4.066, 5.542, 17.568], [4.965, 1.479, 14.897], [1.186, 5.34, 16.59], [7.432, 8.158, 15.336], [7.667, 9.145, 18.35], [1.35, 3.264, 18.714], [3.111, 2.846, 11.544], [10.846, 4.089, 17.526], [2.448, 6.075, 20.141], [2.172, 0.365, 16.765], [3.063, 8.518, 20.344]]}, "run_times": ["melt and quench of 2 cells with the learned potential PET-MAD, 64 runs (174 atoms): 2,402 to 5,936 s each on 4 vCPUs (AMD EPYC, Intel Xeon).", "r²SCAN relaxation, 128 runs (174 atoms): 200 to 1,229 s each on 16 vCPUs (AMD EPYC, Intel Xeon).", "HSE06 single point, 3 runs (174 atoms): 1,116 to 1,695 s each on 16 vCPUs (Intel Xeon)."]}